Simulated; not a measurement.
{"formula": "BaZn(CO3)F2", "space_group": "P6_3/m", "property": "point defect", "of": {"defect": "La on Ba's site"}, "method": {"name": "r²SCAN supercell at one k-point, searched from several starting structures in PBEsol, corrected for its size, and set against HSE06's band edges", "program": "VASP 6.6.1, with our DFT code for the band edges and the permittivity, and pydefect 0.10.1 for the correction", "known_error": "Twenty donors' levels were 0.15 eV from measured ones on average, but the seven deeper than 0.1 eV were 0.4 off and the worst 1.4; formation energies were 0.5 eV off for Schottky and Frenkel pairs, nearly all in halides, and a like calculation of neutral oxygen vacancies was 0.8 eV off."}, "notes": ["Charges from +1 to −3 were calculated, in a supercell of 64 atoms whose images lie 9.7 Å apart. There, at one mean-value k-point, away from Γ, VASP relaxed 20 defect structures with PBEsol, and then, with r²SCAN, the best at each charge that the defect held. A relaxation stops, often at its first step in the second functional, once it is predicted to gain under 4 meV more in the first or 8 meV in the second, and that gain is counted. One that runs out of steps may have up to 50 meV left. The size correction (after Kumagai and Oba) uses a static permittivity of 7.8 to 11.6 by axis.", "This La has its usual valence at a charge of +1, so at −3 the last electrons may be trapped on the host's atoms beside it. Only the nearest neighbours are listed, so longer bonds may be left out.", "The remaining notes are on the crystal's structure and ground state.", "The gap in r²SCAN is typically 20 to 30% too narrow, by our tests."], "caution": "Some of these results are doubtful; see the notes after them.", "structure": {"cell": {"a": 4.853, "c": 9.812}, "sites": [["Ba", "2b", 0, 0, 0], ["Zn", "2c", "1/3", "2/3", 0.25], ["C", "2d", "2/3", "1/3", 0.25], ["O", "6h", 0.3777, 0.1036, 0.25], ["F", "4f", "1/3", "2/3", 0.0456]], "relaxed_in": "r²SCAN", "starting_structure": "a measured one from the Crystallography Open Database"}, "values": {"stable_charges": null, "transition_levels": null}, "ground_state": {"method": "r²SCAN", "program": "our DFT code", "energy_above_hull_meV_per_atom": 0, "magnetic_order": "none"}, "notes_on_the_results": {"notes": ["The band edges are HSE06's, by our DFT code, 7.1 eV apart. Aligned by the mean electrostatic potential, HSE06's valence-band top lies 0.99 eV below r²SCAN's, and its conduction-band bottom 0.40 eV above r²SCAN's, whose gap is 5.76 eV with the supercell's settings. Unless it is said below, a deep level stays put while those edges move, so its depth changes by that edge's shift.", "The defect's levels aren't settled, since at a charge of 0 and −3 a run didn't finish or didn't settle.", "The study goes on without counting those runs of the defect, so none of the numbers below is settled. As the Fermi level rises through the gap, the defect's charge goes from +1 to 0, then −3. (+1/0) lies 4.41 eV above the valence-band top and 2.74 eV below the conduction-band bottom: its electron traps itself on a single La (one with 6 F and 6 O neighbours). That comes from the closed shell's own orbital, counted from the band edge, which avoids the self-interaction that spreads such a carrier. This level moves with that edge, so HSE06's shift is no part of its depth. (0/−3) isn't settled: it comes out 6.80 eV above the valence-band top and 0.34 eV below the conduction-band bottom, but would move towards the trapped electron's level by as much as that one is too deep, divided by its change of charge. The crossing (+1/−3) doesn't depend on that, and lies 6.20 eV above the valence-band top. A missing state could only deepen the donor level.", "At a charge of +1, it has 6 F at 2.59 to 2.61 Å and 6 O at 2.86 Å, where Ba had 6 F at 2.84 Å and 6 O at 2.95 Å. At a charge of −3, it has 3 O at 2.38 to 2.84 Å, 3 F at 2.39 to 2.61 Å, 1 C at 2.44 Å and 1 Zn at 2.90 Å, where Ba had 6 F at 2.84 Å and 6 O at 2.95 Å (of which 3 O are now 3.39 to 4.25 Å away and 3 F are now 3.20 to 4.14 Å away), and lies 1.1 Å off the site, and one Zn atom has moved 1.8 Å towards the defect's site. At a charge of 0 the defect has the trapped electron. 100% of its orbital is on one La. The La's 6 bonds to F, of 2.59 to 2.61 Å, lengthen by between 0.17 and 0.25 Å, and its 6 bonds to O, of 2.86 Å, lengthen by between 0.07 and 0.10 Å.", "Formation energy, not settled: 0.72 eV with the Fermi level in mid-gap (−2.85 eV at the valence-band top and 0.53 eV at the conduction-band bottom), under the conditions of growth that favour the defect most, with chemical potentials, counted from the elements at 0 K, of −7.11 eV for La and −5.44 eV for Ba, in equilibrium with elemental C, solid ZnCO₃ from the Materials Project, solid LaF₃ from the Materials Project, solid ZnO from the Materials Project and solid Ba₂La(CO₃)₃F from the Materials Project. Where the energy is below zero, the defect would form until it had moved the Fermi level.", "At a charge of 0 the defect can capture a hole from the valence-band top, which frees 4.41 eV. Its luminescence isn't settled, since its levels aren't, so these numbers are only for information. The atoms then move, by 3.0 amu^½ Å in mass-weighted distance, and give 1.42 eV to phonons, so the emission peaks at 2.99 eV. Of that relaxation, 0.57 eV is the correction for the cell's size, mostly for the ions' polarisation beyond it. The motion and its forces are only those within the cell. By the forces that set off that motion, the phonons' mean energy is 51 meV, and so the Huang–Rhys factor is 28. That makes the band 0.63 eV wide at half its height in the cold, and 0.73 eV at 300 K. The two states' parabolas cross 1.6 eV up, which is the classical barrier to capture without light. Any error in HSE06's gap passes into these energies.", "At a charge of 0 and −3 at least one starting structure didn't settle, or rearranged the whole cell, and is left out. Where La has a partly filled d or f shell, its levels are less sure, since r²SCAN misplaces such a shell."]}, "run_times": {"this_property": ["Our DFT code, r²SCAN single point (16 atoms, 75 k-points): 8 s on 4 vCPUs (AMD EPYC).", "Our DFT code, HSE06 single point with band energies (16 atoms, 32 k-points, bands at 1 k-point): 26 s on 16 vCPUs (AMD EPYC).", "Our DFT code, r²SCAN single point with band energies (16 atoms, 108 k-points, bands at 4 k-points): 12 s on 4 vCPUs (AMD EPYC).", "Our DFT code, r²SCAN DFPT Γ-point phonons, permittivity and Born charges with their ground state (16 atoms, 75 k-points, further k-points of its own for the field's response): 21 s on 16 vCPUs (AMD EPYC).", "pydefect, finite-size charge corrections, 27 runs: 2 to 3 s each on 4 vCPUs, summing to 59 s.", "Its runs, timed or not, include those on the perfect crystal, and any on an element, but not those behind its hull of competing phases."]}}